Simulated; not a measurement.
{"formula": "VCrMn", "space_group": "I4mm", "property": "magnetic ground state among collinear orders", "method": {"name": "r²SCAN", "program": "dft", "known_error": "On metals of V to Ni other than oxides and halides in our tests, it told rightly whether a magnet has a net moment or is an antiferromagnet in 82 of 96, made strong magnets' net moments 14% too large on average, and gave moments to 13 of 22 that have no magnetic order. Its competing phases and elements may have used any of our builds. Put on one zero, their energies agreed within 0.13 meV per atom in nine of ten, but about one magnetic run in fifty ended in another state."}, "notes": ["The moments are spins alone, and a site's is that within a sphere whose radius is about 0.4 of its atom's shortest bond.", "r²SCAN puts the magnetic metals Cr, Fe and Co too low in energy beside many of their compounds, so one that has been made can seem unstable, most of all where that element is among its competing phases.", "Plain r²SCAN's moments in the antiferromagnetic metals that we tested were about right where the measured ones are large, but 1 to 2 μB too high where those are about 2 μB or less. Plain r²SCAN also gives moments, small or large, to many metals that have no magnetic order.", "r²SCAN's large moments on V or Mn made several metals' volumes over 5% too large in our tests."], "caution": "Some of these results are doubtful; see the notes after them.", "values": {"magnetic_order": "antiferromagnetic", "kind_of_order_is_decided_in_this_method": true, "net_moment_μB_per_formula_unit": 0.0, "site_moments_μB": {"V": [1.85, -1.85], "Cr": [2.43, -2.43], "Mn": [3.07, -3.07]}, "list_of_orders": [{"order": "the ground state's order (spins opposed in all of the Cr–V pairs at 2.56 Å, all of the Mn–V pairs at 2.59 Å and all of the Cr–Mn pairs at 2.61 Å)", "energy_meV_per_magnetic_atom": -378}, {"order": "Cr opposed to Mn (spins opposed in none of the Cr–V pairs at 2.56 Å, all of the Mn–V pairs at 2.59 Å and all of the Cr–Mn pairs at 2.61 Å) (0.3 μB on V and 1.9 μB on Cr)", "energy_meV_per_magnetic_atom": -154}, {"order": "spins opposed in half of the Cr–V pairs at 2.56 Å, half of the Mn–V pairs at 2.59 Å and half of the Cr–Mn pairs at 2.61 Å (0.8 μB on V)", "energy_meV_per_magnetic_atom": -11.5}, {"order": "Cr and Mn opposed to V (spins opposed in all of the Cr–V pairs at 2.56 Å, all of the Mn–V pairs at 2.59 Å and none of the Cr–Mn pairs at 2.61 Å) (1.8 μB on Cr)", "energy_meV_per_magnetic_atom": 0}]}, "structure": {"cell": {"a": 3, "c": 8.89}, "sites": [["V", "2a", 0, 0, 0], ["Cr", "2a", 0, 0, 0.3381], ["Mn", "2a", 0, 0, 0.6667]], "relaxed_in": "r²SCAN", "starting_structure": "a calculated one from the Alexandria database"}, "ground_state": {"method": "r²SCAN", "program": "dft", "energy_above_hull_meV_per_atom": 33}, "notes_on_the_results": {"notes": ["By their coarse meshes of k-points, the list's energies can be several meV off.", "Spins are opposed in all of the Cr–V pairs at 2.56 Å and in all of the Mn–V pairs at 2.59 Å. The spins form alternating (100) layers, 1.5 Å apart.", "This is the lowest state found from 22 collinear starts. The list's distances and energies, per V or Cr or Mn atom, are from rougher runs with fewer k-points, on one structure close to the final one. With the two compared states relaxed and with the full k-points, this state lies 197 meV per V or Cr or Mn atom below the state that parallel spins led to. Some spins of a parallel start turned over by themselves, so there is no relaxed parallel state to compare with."]}}